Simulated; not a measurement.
{"formula": "C6H10N8S2", "space_group": "C2/c", "property": "band gap under pressure", "method": {"name": "r²SCAN+rVV10, from cells of slightly less and more volume with the shape and atoms relaxed, at 0 K", "program": "dft", "known_error": "In our tests of r²SCAN on nine mostly stiff crystals without moments, the gap's dE/d ln V was on average 1.0 eV from the measured one and its dE/dP 7 meV per GPa, though a soft crystal's error per GPa can be many times that."}, "notes": ["Its molecules, chains or layers are only weakly bound to one another, so the modulus, and any slope per GPa, is rough.", "The remaining notes are on the crystal's structure and ground state.", "In a crystal of molecules, the gap in r²SCAN+rVV10 was typically 35 to 45% narrower than by G₀W₀ in our tests."], "caution": "Some of these results are doubtful; see the notes after them.", "structure": {"cell": {"a": 8.391, "b": 13.646, "c": 9.202, "beta": 91.56}, "sites": [["C", "8f", 0.0112, 0.1392, 0.0168], ["C", "8f", 0.0685, 0.4616, 0.1977], ["C", "8f", 0.2047, 0.1563, 0.6788], ["H", "8f", 0.061, 0.0906, 0.4176], ["H", "8f", 0.0665, 0.4725, 0.6308], ["H", "8f", 0.0686, 0.3969, 0.1284], ["H", "8f", 0.0713, 0.1929, 0.0864], ["H", "8f", 0.0984, 0.0968, 0.9576], ["N", "8f", 0.0921, 0.2899, 0.5961], ["N", "8f", 0.0927, 0.1914, 0.5848], ["N", "8f", 0.1996, 0.3122, 0.6933], ["N", "8f", 0.2276, 0.2686, 0.2521], ["S", "8f", 0.2409, 0.0323, 0.7023]], "relaxed_in": "r²SCAN+rVV10", "starting_structure": "a measured one from the Crystallography Open Database"}, "values": {"gap_slope_with_pressure_meV_per_GPa": -104, "gap_slope_with_log_volume_eV": 1.43, "least_direct_gap_slope_with_log_volume_eV": 1.62, "hydrostatic_bulk_modulus_GPa": 13.8}, "ground_state": {"method": "r²SCAN+rVV10", "program": "dft", "energy_above_hull_meV_per_atom": 294, "band_gap_eV": 4.03, "magnetic_order": "none"}, "notes_on_the_results": {"notes": ["With 2% less and more volume (steps of 0.02 in ln V), and the shape and atoms relaxed, the pressure changes by +0.30 and −0.25 GPa, which is a bulk modulus of 13.8 GPa. Each 1% of volume changes a by 0.05%, b by 0.22% and c by 0.74%, and the angles too.", "The r²SCAN+rVV10 gap changes by −28 meV when squeezed and by +29 meV when stretched, so dE/d ln V is 1.43 eV and dE/dP is −103.9 meV per GPa.", "The least direct gap changes by −33 meV when squeezed and by +32 meV when stretched, so its dE/d ln V is 1.62 eV and its dE/dP is −118.0 meV per GPa.", "Its elastic constants didn't settle whether the structure is mechanically stable, and these results are for it with its symmetry kept.", "The remaining notes are on the crystal's structure and ground state.", "Its volume ends 7% smaller than in the measured structure from which it began. The calculation leaves out thermal and zero-point expansion.", "The crystal's relaxation began in space group P-1 with 52 atoms in the primitive cell, and ended within 0.03 Å of the higher symmetry of space group C2/c."]}, "run_times": {"this_property": ["r²SCAN+rVV10 relaxation in a fixed cell, 11 runs (52 atoms, 80 k-points): from 32 s (1 step) to 2.2 min (9 steps) on 16 vCPUs (Intel Xeon), summing to 14 min.", "r²SCAN+rVV10 single point with band energies, 3 runs (52 atoms, 3×3×3 k-mesh, bands at 55 k-points): 20 to 30 s each on 16 vCPUs (Intel Xeon), summing to 78 s.", "Together these used 4.0 vCPU-hours."]}}